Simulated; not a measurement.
{"material": "NbB on 4H-SiC(000-1)", "family": "contacts to silicon carbide", "design": {"semiconductor": "4H-SiC", "face": "(000-1)", "contact": "NbB"}, "name": "NbB on 4H-SiC(000-1)", "semiconductor": "4H-SiC", "semiconductor_face": "(000-1)", "contact": "NbB", "contact_structure": "relaxed from COD 1511254", "contact_space_group": "Cmcm", "spin": "none, so any magnetic order is left out", "terminating_element": null, "segregated_element": null, "method": "Periodic cells of alternating semiconductor and contact, each with two interfaces and its own orientation of the contact, which takes the strain. The learned potential PET-MAD chose each cell's endings and arrangement. Our DFT code then relaxed all but the semiconductor's middle in r²SCAN (PAW, 480 eV). A barrier joins r²SCAN's Fermi level to the bulk's HSE06 band edges through the electrostatic potential in that middle, with spin–orbit coupling in the valence edge. It is the named face's, and the interface energy is the mean of that face's and the opposite one's. The interface energy is against the bulk semiconductor and the strained contact, whose strain energy is the learned potential's, at the chemical potentials given, which are in the middle of any range that is left free, and against the pure element for any added atoms. That with no reservoir has each cell at the potentials that favour it least, of those that the two crystals allow. A relaxation has settled once its forces are under 0.12 eV/Å and the next step promises under 0.03 eV, or once they are under 0.35 eV/Å and two steps have gained under 0.03 eV.", "check_against_measurements": {"summary": "This method failed its comparison with measurements on such contacts. Against 8 published barriers of cleanly laid or reacted contacts on bare 6H-SiC, it was 0.39 eV off (root mean square), and 0.18 eV too high on average. Seven more, on oxygen-covered 3C-SiC, were 0.71 eV too low. Over all 15, the difference between two contacts was 0.51 eV off, which is worse than the 0.41 eV of predicting none, and had the right sign in only 12 of 23 pairs that differ by 0.2 eV or more. Most compounds, and interface energies, are unchecked. The calculated gaps are 0.11 to 0.14 eV under the measured ones in Hara's thesis (Kyoto University). So these values are this method's, and aren't known to be a real contact's.", "properties": {}}, "notes": ["on this polar face the barrier is rough, as the potential's slope in the semiconductor's middle is followed in a straight line to the face", "every interface is clean and at 0 K; the search lets the outer 3 to 4 Å of each crystal mix, which for a reactive metal can take up most or all of the contact, as that may be only 11 Å thick", "the search is short and can miss the lowest arrangement, and the barriers have no image lowering or band bending", "the k-mesh is shifted to leave out the zone's centre, so states at a band's very edge aren't sampled; a negative barrier means that the Fermi level lies in the band, and its size is rough", "VASP supplied the band edges' small steps from the k-mesh to the true extrema, and the spin–orbit shift", "the search could add or remove outer atoms, so the element that meets the contact needn't be the one that usually ends this face"], "electron_barrier_eV": 1.49, "hole_barrier_eV": 1.65, "hse06_band_gap_eV": 3.14, "interface_energy_J_per_m2": 2.83, "interface_energy_with_no_reservoir_J_per_m2": 3.78, "values_are": "means over the cells", "cells_without_a_result": 0, "barrier_standard_error_eV": 0.16, "barrier_standard_error_is": "from the 0.27 eV by which such a contact's cells usually scatter", "chemical_potentials_against_the_elements_eV": {"Si": -0.36, "C": -0.36, "Nb": -0.85, "B": -0.85}, "cells": [{"contact_face": "(021)", "contact_strains_percent": [-1.3, -6.8], "area_angstrom2": 65.5, "formula": "C64B40Nb48Si72", "electron_barrier_eV": 1.27, "hole_barrier_eV": 1.86, "interface_energy_J_per_m2": 2.32, "rough_electron_barrier_at_the_opposite_face_eV": 1.35, "k_mesh": [4, 4, 1], "largest_force_eV_per_angstrom": 0.119, "relaxation_settled": true, "thickest_mixed_layer_angstrom": 0.0, "contact_atoms": 88, "contact_atoms_over_3.6_angstrom_from_the_semiconductors": 65, "structure_from_the_learned_potential": {"lattice_angstrom": [[6.152, 0.0, 0.0], [0.0, 10.655, 0.0], [2.491, -1.03, 37.524]], "species": ["Nb", "Nb", "Nb", "Nb", "Nb", "Nb", "Nb", "Nb", "B", "B", "B", "B", "B", "B", "B", "B", "Nb", "Nb", "Nb", "Nb", "Nb", "Nb", "Nb", "Nb", "Si", "Si", "Si", "Si", "Si", "Si", "Si", "Si", "C", "C", "C", "C", "C", "C", "C", "C", "Si", "Si", "Si", "Si", "Si", "Si", "Si", "Si", "C", "C", "C", "C", "C", "C", "C", "C", "Si", "Si", "Si", "Si", "Si", "Si", "Si", "Si", "C", "C", "C", "C", "C", "C", "C", "C", "Si", "Si", "Si", "Si", "Si", "Si", "Si", "Si", "C", "C", "C", "C", "C", "C", "C", "C", "Si", "Si", "Si", "Si", "Si", "Si", "Si", "Si", "C", "C", "C", "C", "C", "C", "C", "C", "Si", "Si", "Si", "Si", "Si", "Si", "Si", "Si", "C", "C", "C", "C", "C", "C", "C", "C", "Si", "Si", "Si", "Si", "Si", "Si", "Si", "Si", "C", "C", "C", "C", "C", "C", "C", "C", "Si", "Si", "Si", "Si", "Si", "Si", "Si", "Si", "C", "C", "C", "C", "C", "C", "C", "C", "Si", "Si", "Si", "Si", "Si", "Si", "Si", "Si", "Nb", "Nb", "Nb", "Nb", "Nb", "Nb", "Nb", "Nb", "B", "B", "B", "B", "B", "B", "B", "B", "Nb", "Nb", "Nb", "Nb", "Nb", "Nb", "Nb", "Nb", "B", "B", "B", "B", "B", "B", "B", "B", "Nb", "Nb", "Nb", "Nb", "Nb", "Nb", "Nb", "Nb", "B", "B", "B", "B", "B", "B", "B", "B", "Nb", "Nb", "Nb", "Nb", "Nb", "Nb", "Nb", "Nb", "B", "B", "B", "B", "B", "B", "B", "B"], "cartesian_positions_angstrom": [[3.712, 7.268, -15.421], [0.637, 7.268, -15.421], [2.08, 1.932, -15.393], [5.155, 1.932, -15.393], [3.708, 4.303, -15.136], [0.633, 4.303, -15.136], [2.083, 9.642, -15.085], [5.158, 9.642, -15.085], [2.239, 5.853, -14.301], [5.315, 5.853, -14.301], [3.568, 0.526, -14.217], [0.493, 0.526, -14.217], [2.191, 7.578, -13.782], [5.266, 7.578, -13.782], [3.591, 2.253, -13.713], [0.515, 2.253, -13.713], [2.15, 3.757, -12.752], [5.226, 3.757, -12.752], [3.475, 8.974, -12.573], [0.4, 8.974, -12.573], [0.916, 6.255, -12.47], [3.992, 6.255, -12.47], [1.912, 0.956, -12.428], [4.987, 0.956, -12.428], [4.652, 7.98, -10.398], [1.577, 7.98, -10.398], [3.214, 10.65, -10.379], [0.139, 10.65, -10.379], [2.899, 5.243, -10.371], [5.974, 5.243, -10.371], [1.547, 2.701, -10.358], [4.623, 2.701, -10.358], [1.396, 6.196, -9.797], [4.472, 6.196, -9.797], [4.732, 0.894, -9.797], [1.656, 0.893, -9.797], [3.127, 8.877, -9.779], [0.052, 8.877, -9.779], [3.071, 3.53, -9.676], [6.147, 3.53, -9.676], [1.474, 6.213, -7.885], [4.55, 6.213, -7.885], [3.089, 8.881, -7.879], [1.59, 0.895, -7.88], [4.666, 0.895, -7.881], [0.013, 8.881, -7.879], [6.151, 3.555, -7.819], [3.075, 3.555, -7.819], [3.026, 7.107, -7.274], [6.102, 7.107, -7.274], [4.628, 9.772, -7.272], [1.552, 9.772, -7.273], [3.117, 1.768, -7.25], [0.041, 1.768, -7.25], [4.608, 4.453, -7.231], [1.533, 4.453, -7.232], [3.058, 7.106, -5.36], [4.62, 9.769, -5.358], [3.091, 1.772, -5.346], [4.611, 4.447, -5.339], [-0.018, 7.106, -5.359], [1.544, 9.769, -5.359], [0.016, 1.772, -5.347], [1.535, 4.447, -5.339], [4.6, 6.223, -4.725], [0.003, 8.881, -4.733], [4.626, 0.886, -4.724], [-0.001, 3.551, -4.722], [1.524, 6.223, -4.725], [3.078, 8.881, -4.733], [1.55, 0.886, -4.724], [3.074, 3.551, -4.722], [4.614, 6.215, -2.832], [0.0, 8.879, -2.832], [4.614, 0.888, -2.832], [0.0, 3.552, -2.832], [1.538, 6.215, -2.832], [3.076, 8.879, -2.832], [1.538, 0.888, -2.832], [3.076, 3.552, -2.832], [6.152, 5.327, -2.209], [1.538, 7.991, -2.209], [0.0, 0.0, -2.209], [1.538, 2.664, -2.209], [3.076, 5.327, -2.209], [4.614, 7.991, -2.209], [3.076, 10.655, -2.209], [4.614, 2.664, -2.209], [6.152, 5.327, -0.315], [1.538, 7.991, -0.315], [0.0, 0.0, -0.315], [1.538, 2.664, -0.315], [3.076, 5.327, -0.315], [4.614, 7.991, -0.315], [3.076, 10.655, -0.315], [4.614, 2.664, -0.315], [4.614, 6.215, 0.315], [0.0, 8.879, 0.315], [4.614, 0.888, 0.315], [0.0, 3.552, 0.315], [1.538, 6.215, 0.315], [3.076, 8.879, 0.315], [1.538, 0.888, 0.315], [3.076, 3.552, 0.315], [4.614, 6.215, 2.203], [0.0, 8.879, 2.203], [4.614, 0.888, 2.203], [0.0, 3.552, 2.203], [1.538, 6.215, 2.203], [3.076, 8.879, 2.203], [1.538, 0.888, 2.203], [3.076, 3.552, 2.203], [3.076, 7.103, 2.826], [4.614, 9.767, 2.826], [3.076, 1.776, 2.826], [4.614, 4.44, 2.826], [0.0, 7.103, 2.826], [1.538, 9.767, 2.826], [0.0, 1.776, 2.826], [1.538, 4.44, 2.826], [3.076, 7.11, 4.743], [4.613, 9.751, 4.736], [3.076, 1.771, 4.693], [4.615, 4.452, 4.702], [-0.0, 7.109, 4.743], [1.538, 9.752, 4.736], [0.0, 1.773, 4.695], [1.537, 4.452, 4.702], [4.613, 6.219, 5.389], [-0.0, 8.875, 5.42], [4.614, 0.88, 5.321], [0.0, 3.557, 5.309], [1.537, 6.22, 5.39], [3.075, 8.875, 5.421], [1.538, 0.88, 5.321], [3.076, 3.556, 5.297], [3.076, 3.546, 7.145], [0.0, 3.546, 7.166], [1.537, 0.888, 7.181], [4.614, 0.888, 7.181], [1.537, 6.213, 7.289], [4.613, 6.213, 7.288], [-0.001, 8.879, 7.343], [3.075, 8.88, 7.347], [4.617, 2.665, 7.741], [1.536, 2.665, 7.742], [3.076, 5.284, 7.861], [-0.0, 5.287, 7.868], [3.076, 0.043, 7.866], [-0.0, 0.044, 7.868], [1.535, 7.977, 7.993], [4.613, 7.977, 7.993], [4.484, 2.63, 9.586], [1.684, 2.631, 9.586], [3.079, 4.977, 9.701], [0.004, 5.045, 9.71], [3.08, 0.495, 9.712], [0.003, 0.444, 9.715], [1.527, 7.954, 9.906], [4.62, 7.954, 9.906], [3.075, 9.388, 11.632], [-0.001, 9.382, 11.639], [4.62, 4.118, 11.645], [1.533, 4.119, 11.645], [3.077, 6.616, 11.752], [0.001, 6.628, 11.76], [1.533, 1.24, 11.768], [4.622, 1.24, 11.768], [3.076, 2.73, 12.794], [0.0, 2.73, 12.799], [4.609, 8.058, 12.858], [1.54, 8.058, 12.859], [1.541, 9.796, 13.388], [4.613, 9.796, 13.388], [3.078, 4.475, 13.403], [0.002, 4.476, 13.411], [3.077, 0.688, 14.233], [0.001, 0.687, 14.234], [1.541, 6.022, 14.237], [4.615, 6.022, 14.237], [4.615, 3.05, 14.498], [1.54, 3.05, 14.499], [0.0, 8.386, 14.521], [3.076, 8.385, 14.522], [3.078, 4.605, 15.346], [0.002, 4.604, 15.346], [4.614, 9.94, 15.356], [1.539, 9.939, 15.356], [3.079, 6.327, 16.03], [0.003, 6.327, 16.03], [4.616, 0.996, 16.032], [1.54, 0.996, 16.032], [3.079, 2.538, 16.892], [0.004, 2.538, 16.892], [4.614, 7.867, 16.902], [1.538, 7.867, 16.902], [3.076, 10.229, 17.12], [0.001, 10.229, 17.12], [4.618, 4.902, 17.109], [1.542, 4.902, 17.109], [3.078, 6.441, 17.976], [0.002, 6.441, 17.976], [4.616, 1.114, 17.973], [1.54, 1.114, 17.973], [3.074, 8.175, 18.666], [-0.002, 8.175, 18.666], [4.621, 2.84, 18.658], [1.546, 2.84, 18.658], [3.092, 4.384, 19.508], [0.016, 4.384, 19.508], [4.603, 9.711, 19.533], [1.527, 9.711, 19.533], [3.078, 1.416, 19.74], [0.002, 1.416, 19.74], [4.617, 6.753, 19.743], [1.541, 6.753, 19.743], [3.062, 8.292, 20.626], [-0.014, 8.292, 20.626], [4.632, 2.957, 20.593], [1.556, 2.957, 20.593], [3.046, 10.005, 21.295], [-0.029, 10.005, 21.295], [4.65, 4.679, 21.266], [1.574, 4.679, 21.266]]}, "structure_relaxed_in_r2scan": {"lattice_angstrom": [[6.152, 0.0, 0.0], [0.0, 10.655, 0.0], [2.378, -1.106, 37.679]], "species": ["Nb", "Nb", "Nb", "Nb", "Nb", "Nb", "Nb", "Nb", "B", "B", "B", "B", "B", "B", "B", "B", "Nb", "Nb", "Nb", "Nb", "Nb", "Nb", "Nb", "Nb", "Si", "Si", "Si", "Si", "Si", "Si", "Si", "Si", "C", "C", "C", "C", "C", "C", "C", "C", "Si", "Si", "Si", "Si", "Si", "Si", "Si", "Si", "C", "C", "C", "C", "C", "C", "C", "C", "Si", "Si", "Si", "Si", "Si", "Si", "Si", "Si", "C", "C", "C", "C", "C", "C", "C", "C", "Si", "Si", "Si", "Si", "Si", "Si", "Si", "Si", "C", "C", "C", "C", "C", "C", "C", "C", "Si", "Si", "Si", "Si", "Si", "Si", "Si", "Si", "C", "C", "C", "C", "C", "C", "C", "C", "Si", "Si", "Si", "Si", "Si", "Si", "Si", "Si", "C", "C", "C", "C", "C", "C", "C", "C", "Si", "Si", "Si", "Si", "Si", "Si", "Si", "Si", "C", "C", "C", "C", "C", "C", "C", "C", "Si", "Si", "Si", "Si", "Si", "Si", "Si", "Si", "C", "C", "C", "C", "C", "C", "C", "C", "Si", "Si", "Si", "Si", "Si", "Si", "Si", "Si", "Nb", "Nb", "Nb", "Nb", "Nb", "Nb", "Nb", "Nb", "B", "B", "B", "B", "B", "B", "B", "B", "Nb", "Nb", "Nb", "Nb", "Nb", "Nb", "Nb", "Nb", "B", "B", "B", "B", "B", "B", "B", "B", "Nb", "Nb", "Nb", "Nb", "Nb", "Nb", "Nb", "Nb", "B", "B", "B", "B", "B", "B", "B", "B", "Nb", "Nb", "Nb", "Nb", "Nb", "Nb", "Nb", "Nb", "B", "B", "B", "B", "B", "B", "B", "B"], "cartesian_positions_angstrom": [[3.811, 7.3, -15.539], [0.734, 7.301, -15.54], [2.2, 1.965, -15.526], [5.276, 1.965, -15.525], [3.801, 4.365, -15.273], [0.724, 4.364, -15.272], [2.209, 9.699, -15.265], [5.285, 9.699, -15.266], [2.312, 5.908, -14.402], [5.388, 5.908, -14.402], [3.694, 0.578, -14.365], [0.618, 0.577, -14.364], [2.299, 7.647, -13.869], [5.374, 7.647, -13.868], [3.713, 2.314, -13.852], [0.637, 2.314, -13.852], [2.296, 3.799, -12.858], [5.372, 3.797, -12.856], [3.73, 9.108, -12.849], [0.656, 9.112, -12.853], [0.869, 6.302, -12.674], [3.945, 6.299, -12.673], [2.046, 0.979, -12.618], [5.123, 0.977, -12.62], [4.558, 7.997, -10.43], [1.482, 7.998, -10.431], [3.18, 10.594, -10.416], [0.104, 10.594, -10.416], [2.963, 5.268, -10.406], [6.039, 5.269, -10.406], [1.58, 2.69, -10.413], [4.656, 2.69, -10.413], [1.449, 6.203, -9.788], [4.524, 6.203, -9.787], [4.693, 0.88, -9.807], [1.617, 0.88, -9.808], [3.042, 8.855, -9.723], [-0.034, 8.854, -9.723], [3.099, 3.532, -9.704], [6.175, 3.532, -9.704], [1.494, 6.22, -7.885], [4.57, 6.218, -7.884], [3.062, 8.88, -7.86], [1.574, 0.89, -7.892], [4.65, 0.888, -7.892], [-0.014, 8.879, -7.86], [6.159, 3.553, -7.846], [3.083, 3.553, -7.846], [3.04, 7.103, -7.248], [6.114, 7.103, -7.247], [4.606, 9.775, -7.244], [1.53, 9.776, -7.245], [3.104, 1.77, -7.253], [0.027, 1.77, -7.253], [4.615, 4.448, -7.238], [1.539, 4.45, -7.238], [3.062, 7.102, -5.353], [4.611, 9.774, -5.352], [3.086, 1.775, -5.355], [4.615, 4.444, -5.351], [-0.013, 7.101, -5.353], [1.535, 9.774, -5.353], [0.011, 1.775, -5.355], [1.539, 4.444, -5.351], [4.603, 6.215, -4.716], [-0.003, 8.879, -4.723], [4.62, 0.892, -4.719], [0.0, 3.552, -4.72], [1.527, 6.215, -4.716], [3.072, 8.879, -4.723], [1.545, 0.891, -4.719], [3.077, 3.552, -4.72], [4.614, 6.215, -2.832], [0.0, 8.879, -2.832], [4.614, 0.888, -2.832], [0.0, 3.552, -2.832], [1.538, 6.215, -2.832], [3.076, 8.879, -2.832], [1.538, 0.888, -2.832], [3.076, 3.552, -2.832], [6.152, 5.327, -2.209], [1.538, 7.991, -2.209], [0.0, 0.0, -2.209], [1.538, 2.664, -2.209], [3.076, 5.327, -2.209], [4.614, 7.991, -2.209], [3.076, 10.655, -2.209], [4.614, 2.664, -2.209], [6.152, 5.327, -0.315], [1.538, 7.991, -0.315], [0.0, 0.0, -0.315], [1.538, 2.664, -0.315], [3.076, 5.327, -0.315], [4.614, 7.991, -0.315], [3.076, 10.655, -0.315], [4.614, 2.664, -0.315], [4.614, 6.215, 0.315], [0.0, 8.879, 0.315], [4.614, 0.888, 0.315], [0.0, 3.552, 0.315], [1.538, 6.215, 0.315], [3.076, 8.879, 0.315], [1.538, 0.888, 0.315], [3.076, 3.552, 0.315], [4.614, 6.215, 2.203], [0.0, 8.879, 2.203], [4.614, 0.888, 2.203], [0.0, 3.552, 2.203], [1.538, 6.215, 2.203], [3.076, 8.879, 2.203], [1.538, 0.888, 2.203], [3.076, 3.552, 2.203], [3.076, 7.103, 2.826], [4.614, 9.767, 2.826], [3.076, 1.776, 2.826], [4.614, 4.44, 2.826], [0.0, 7.103, 2.826], [1.538, 9.767, 2.826], [0.0, 1.776, 2.826], [1.538, 4.44, 2.826], [3.074, 7.102, 4.749], [4.611, 9.752, 4.738], [3.074, 1.766, 4.696], [4.613, 4.455, 4.708], [0.002, 7.112, 4.749], [1.541, 9.746, 4.738], [0.001, 1.776, 4.699], [1.538, 4.45, 4.708], [4.617, 6.219, 5.388], [-0.002, 8.88, 5.412], [4.616, 0.883, 5.314], [-0.002, 3.558, 5.311], [1.534, 6.213, 5.388], [3.078, 8.868, 5.412], [1.535, 0.877, 5.314], [3.077, 3.549, 5.293], [3.076, 3.548, 7.145], [0.0, 3.55, 7.176], [1.536, 0.888, 7.178], [4.616, 0.889, 7.179], [1.538, 6.22, 7.302], [4.614, 6.22, 7.303], [0.0, 8.877, 7.351], [3.076, 8.876, 7.352], [4.614, 2.661, 7.742], [1.538, 2.661, 7.743], [3.076, 5.281, 7.861], [0.0, 5.29, 7.873], [3.076, 0.044, 7.852], [0.0, 0.047, 7.858], [1.538, 7.98, 7.991], [4.614, 7.98, 7.99], [4.46, 2.608, 9.593], [1.694, 2.608, 9.593], [3.075, 4.904, 9.696], [0.0, 5.013, 9.725], [3.076, 0.488, 9.694], [0.0, 0.451, 9.712], [1.524, 7.999, 9.943], [4.627, 7.997, 9.943], [3.079, 9.427, 11.623], [0.003, 9.411, 11.634], [4.624, 4.099, 11.652], [1.525, 4.098, 11.652], [3.076, 6.565, 11.752], [-0.001, 6.599, 11.779], [1.525, 1.236, 11.754], [4.627, 1.238, 11.753], [3.076, 2.723, 12.798], [0.001, 2.721, 12.814], [4.605, 8.051, 12.801], [1.55, 8.051, 12.8], [1.54, 9.783, 13.365], [4.614, 9.783, 13.365], [3.077, 4.447, 13.397], [0.002, 4.452, 13.404], [3.077, 0.675, 14.218], [0.002, 0.673, 14.215], [1.542, 6.002, 14.228], [4.612, 6.002, 14.228], [4.613, 3.05, 14.497], [1.54, 3.05, 14.497], [0.001, 8.384, 14.471], [3.076, 8.386, 14.475], [3.077, 4.6, 15.352], [0.001, 4.597, 15.35], [4.614, 9.928, 15.349], [1.538, 9.929, 15.349], [3.078, 6.313, 16.004], [0.002, 6.313, 15.998], [4.613, 0.98, 16.0], [1.537, 0.98, 16.0], [3.076, 2.512, 16.884], [0.001, 2.513, 16.885], [4.615, 7.842, 16.889], [1.538, 7.842, 16.889], [3.074, 10.221, 17.097], [-0.002, 10.22, 17.097], [4.616, 4.898, 17.1], [1.539, 4.898, 17.1], [3.077, 6.429, 17.984], [0.001, 6.426, 17.984], [4.613, 1.097, 17.985], [1.537, 1.097, 17.986], [3.075, 8.155, 18.63], [-0.001, 8.155, 18.629], [4.615, 2.818, 18.637], [1.54, 2.819, 18.636], [3.086, 4.35, 19.522], [0.01, 4.351, 19.524], [4.606, 9.678, 19.525], [1.53, 9.678, 19.525], [3.074, 1.406, 19.738], [-0.001, 1.407, 19.74], [4.616, 6.74, 19.736], [1.54, 6.741, 19.736], [3.066, 8.267, 20.64], [-0.01, 8.267, 20.64], [4.624, 2.938, 20.632], [1.549, 2.938, 20.632], [3.053, 9.98, 21.26], [-0.023, 9.979, 21.26], [4.637, 4.65, 21.265], [1.561, 4.65, 21.265]]}}, {"contact_face": "(001)", "contact_strains_percent": [5.5, -3.1], "area_angstrom2": 73.7, "formula": "C73B38Nb40Si81", "electron_barrier_eV": 1.53, "hole_barrier_eV": 1.6, "interface_energy_J_per_m2": 3.34, "rough_electron_barrier_at_the_opposite_face_eV": 1.39, "k_mesh": [4, 4, 1], "largest_force_eV_per_angstrom": 0.049, "relaxation_settled": true, "thickest_mixed_layer_angstrom": 0.0, "contact_atoms": 78, "contact_atoms_over_3.6_angstrom_from_the_semiconductors": 51, "structure_from_the_learned_potential": {"lattice_angstrom": [[9.227, 0.0, 0.0], [4.614, 7.991, 0.0], [1.163, 1.476, 35.241]], "species": ["Nb", "Nb", "Nb", "Nb", "Nb", "B", "B", "B", "B", "B", "Nb", "B", "B", "B", "Nb", "Nb", "Nb", "Nb", "B", "B", "Nb", "B", "B", "B", "B", "Nb", "Nb", "B", "Nb", "Nb", "C", "Si", "Si", "Si", "Si", "Si", "Si", "Si", "Si", "Si", "C", "C", "C", "C", "C", "C", "C", "C", "C", "Si", "Si", "Si", "Si", "Si", "Si", "Si", "Si", "Si", "C", "C", "C", "C", "C", "C", "C", "C", "C", "Si", "Si", "Si", "Si", "Si", "Si", "Si", "Si", "Si", "C", "C", "C", "C", "C", "C", "C", "C", "C", "Si", "Si", "Si", "Si", "Si", "Si", "Si", "Si", "Si", "C", "C", "C", "C", "C", "C", "C", "C", "C", "Si", "Si", "Si", "Si", "Si", "Si", "Si", "Si", "Si", "C", "C", "C", "C", "C", "C", "C", "C", "C", "Si", "Si", "Si", "Si", "Si", "Si", "Si", "Si", "Si", "C", "C", "C", "C", "C", "C", "C", "C", "C", "Si", "Si", "Si", "Si", "Si", "Si", "Si", "Si", "Si", "C", "C", "C", "C", "C", "C", "C", "C", "C", "Si", "Si", "Si", "Si", "Si", "Si", "Si", "Si", "Si", "C", "C", "C", "C", "C", "C", "C", "C", "C", "Si", "Si", "Si", "Si", "Si", "Si", "Si", "Si", "Si", "B", "Nb", "Nb", "Nb", "B", "Nb", "Nb", "B", "B", "Nb", "B", "Nb", "Nb", "Nb", "Nb", "B", "B", "B", "B", "B", "B", "B", "B", "Nb", "Nb", "Nb", "Nb", "Nb", "Nb", "Nb", "Nb", "Nb", "Nb", "B", "B", "B", "B", "B", "Nb", "Nb", "Nb", "Nb", "Nb", "B", "B", "B", "B", "B"], "cartesian_positions_angstrom": [[3.382, 4.89, -15.798], [7.09, 1.688, -15.778], [4.312, 0.085, -15.782], [9.835, 3.291, -15.762], [6.171, 6.49, -15.754], [5.698, 4.117, -15.805], [2.9, 2.51, -15.8], [11.221, 7.299, -15.788], [9.391, 0.898, -15.754], [8.456, 5.687, -15.753], [4.741, 2.562, -14.303], [5.189, 4.968, -14.234], [6.092, 0.192, -14.218], [2.381, 3.373, -14.201], [13.018, 7.369, -14.172], [10.256, 5.775, -14.17], [1.966, 1.002, -14.142], [7.473, 4.178, -14.134], [8.883, 1.764, -14.136], [7.989, 6.59, -14.111], [3.349, 4.93, -12.792], [11.187, 7.327, -12.72], [5.532, 4.111, -12.702], [2.99, 2.598, -12.682], [9.426, 0.801, -12.618], [6.19, 6.495, -12.621], [7.133, 1.619, -12.617], [8.54, 5.648, -12.601], [4.331, 0.184, -12.58], [9.748, 3.28, -12.496], [4.52, 2.918, -12.134], [9.282, 0.094, -10.525], [9.161, 5.402, -10.51], [10.783, 7.918, -10.493], [7.706, 2.735, -10.378], [7.584, 7.892, -10.362], [1.672, 2.655, -10.344], [6.133, 5.306, -10.332], [4.628, 2.687, -10.32], [12.282, 5.333, -10.292], [7.681, 0.903, -9.895], [4.595, 0.847, -9.884], [9.279, 3.594, -9.865], [4.606, 6.282, -9.793], [10.725, 6.205, -9.771], [1.544, 0.908, -9.713], [6.158, 3.557, -9.706], [7.664, 6.169, -9.666], [3.127, 3.557, -9.639], [7.682, 0.892, -7.938], [9.251, 3.568, -7.917], [4.6, 0.861, -7.915], [4.619, 6.246, -7.885], [10.747, 6.218, -7.882], [1.537, 0.889, -7.851], [6.157, 3.558, -7.835], [7.686, 6.2, -7.822], [3.095, 3.558, -7.8], [12.292, 7.118, -7.282], [9.214, 1.788, -7.289], [6.139, 1.76, -7.288], [9.224, 7.105, -7.244], [3.088, 1.764, -7.242], [7.709, 4.422, -7.24], [10.764, 4.446, -7.244], [6.15, 7.11, -7.229], [4.629, 4.468, -7.228], [6.149, 1.769, -5.368], [7.699, 4.432, -5.345], [9.227, 7.107, -5.348], [9.22, 1.782, -5.369], [10.762, 4.444, -5.348], [12.302, 7.111, -5.367], [3.082, 1.771, -5.346], [4.62, 4.453, -5.341], [6.148, 7.107, -5.343], [7.687, 0.891, -4.732], [9.232, 3.549, -4.718], [10.767, 6.22, -4.725], [1.533, 0.895, -4.726], [3.078, 3.554, -4.725], [4.609, 6.224, -4.717], [4.617, 0.888, -4.719], [6.154, 3.547, -4.727], [7.689, 6.213, -4.721], [7.69, 0.888, -2.832], [9.227, 3.552, -2.832], [10.765, 6.215, -2.832], [1.538, 0.888, -2.832], [3.076, 3.552, -2.832], [4.614, 6.215, -2.832], [4.614, 0.888, -2.832], [6.152, 3.552, -2.832], [7.69, 6.215, -2.832], [0.0, 0.0, -2.209], [1.538, 2.664, -2.209], [3.076, 5.327, -2.209], [3.076, 0.0, -2.209], [4.614, 2.664, -2.209], [6.152, 5.327, -2.209], [6.152, 0.0, -2.209], [7.69, 2.664, -2.209], [9.227, 5.327, -2.209], [0.0, 0.0, -0.315], [1.538, 2.664, -0.315], [3.076, 5.327, -0.315], [3.076, 0.0, -0.315], [4.614, 2.664, -0.315], [6.152, 5.327, -0.315], [6.152, 0.0, -0.315], [7.69, 2.664, -0.315], [9.227, 5.327, -0.315], [7.69, 0.888, 0.315], [9.227, 3.552, 0.315], [10.765, 6.215, 0.315], [1.538, 0.888, 0.315], [3.076, 3.552, 0.315], [4.614, 6.215, 0.315], [4.614, 0.888, 0.315], [6.152, 3.552, 0.315], [7.69, 6.215, 0.315], [7.69, 0.888, 2.203], [9.227, 3.552, 2.203], [10.765, 6.215, 2.203], [1.538, 0.888, 2.203], [3.076, 3.552, 2.203], [4.614, 6.215, 2.203], [4.614, 0.888, 2.203], [6.152, 3.552, 2.203], [7.69, 6.215, 2.203], [6.152, 1.776, 2.826], [7.69, 4.44, 2.826], [9.227, 7.103, 2.826], [9.227, 1.776, 2.826], [10.765, 4.44, 2.826], [12.303, 7.103, 2.826], [3.076, 1.776, 2.826], [4.614, 4.44, 2.826], [6.152, 7.103, 2.826], [6.145, 1.78, 4.723], [7.693, 4.454, 4.72], [9.234, 7.104, 4.724], [9.229, 1.772, 4.721], [10.767, 4.44, 4.717], [12.311, 7.102, 4.714], [3.064, 1.765, 4.724], [4.61, 4.433, 4.712], [6.156, 7.1, 4.735], [7.688, 0.888, 5.338], [9.225, 3.553, 5.339], [10.784, 6.214, 5.356], [1.532, 0.877, 5.39], [3.069, 3.541, 5.348], [4.611, 6.199, 5.35], [4.597, 0.883, 5.358], [6.156, 3.567, 5.34], [7.704, 6.232, 5.383], [9.217, 3.554, 7.215], [7.68, 0.887, 7.219], [3.069, 3.521, 7.233], [6.164, 3.591, 7.223], [4.619, 6.184, 7.237], [10.804, 6.216, 7.245], [4.586, 0.894, 7.252], [7.727, 6.254, 7.295], [1.505, 0.861, 7.305], [4.639, 2.68, 7.805], [6.131, 0.011, 7.819], [7.676, 2.671, 7.824], [9.274, 5.327, 7.843], [10.727, 2.65, 7.853], [13.783, 7.943, 7.86], [6.197, 5.368, 7.859], [3.103, 5.264, 7.904], [3.058, 0.035, 8.008], [6.138, 0.456, 9.646], [4.947, 2.52, 9.652], [9.678, 5.168, 9.674], [7.406, 2.56, 9.692], [10.639, 2.909, 9.718], [6.182, 5.795, 9.721], [4.527, 7.513, 9.731], [12.069, 5.014, 9.814], [2.799, 0.017, 10.036], [8.75, 3.578, 10.824], [9.503, 1.316, 11.482], [11.41, 6.993, 11.493], [3.196, 2.499, 11.52], [4.535, 0.108, 11.514], [8.288, 5.867, 11.553], [5.856, 4.097, 11.574], [3.584, 4.879, 11.7], [9.587, 7.182, 13.076], [5.523, 1.546, 13.078], [7.811, 0.731, 13.127], [4.556, 6.398, 13.102], [10.966, 4.726, 13.118], [2.694, 0.047, 13.105], [8.245, 3.184, 13.131], [4.068, 4.001, 13.163], [1.382, 2.341, 13.219], [6.796, 5.584, 13.236], [4.497, 0.084, 14.668], [7.285, 1.623, 14.69], [3.56, 4.876, 14.697], [10.046, 3.234, 14.721], [6.334, 6.476, 14.718], [11.416, 7.23, 14.673], [8.636, 5.665, 14.696], [9.583, 0.848, 14.706], [3.147, 2.443, 14.71], [5.872, 4.056, 14.723], [7.327, 7.971, 16.297], [5.482, 1.564, 16.28], [8.243, 3.164, 16.288], [10.997, 4.767, 16.288], [4.543, 6.376, 16.29], [10.549, 2.373, 16.308], [4.067, 3.993, 16.296], [6.848, 5.59, 16.3], [9.62, 7.174, 16.283], [7.778, 0.765, 16.286], [8.657, 5.652, 17.879], [11.414, 7.245, 17.876], [9.582, 0.854, 17.885], [3.119, 2.452, 17.886], [5.882, 4.055, 17.859], [10.048, 3.244, 17.888], [3.568, 4.849, 17.871], [6.354, 6.456, 17.872], [4.504, 0.05, 17.881], [7.276, 1.643, 17.869]]}, "structure_relaxed_in_r2scan": {"lattice_angstrom": [[9.227, 0.0, 0.0], [4.614, 7.991, 0.0], [1.174, 1.364, 35.191]], "species": ["Nb", "Nb", "Nb", "Nb", "Nb", "B", "B", "B", "B", "B", "Nb", "B", "B", "B", "Nb", "Nb", "Nb", "Nb", "B", "B", "Nb", "B", "B", "B", "B", "Nb", "Nb", "B", "Nb", "Nb", "C", "Si", "Si", "Si", "Si", "Si", "Si", "Si", "Si", "Si", "C", "C", "C", "C", "C", "C", "C", "C", "C", "Si", "Si", "Si", "Si", "Si", "Si", "Si", "Si", "Si", "C", "C", "C", "C", "C", "C", "C", "C", "C", "Si", "Si", "Si", "Si", "Si", "Si", "Si", "Si", "Si", "C", "C", "C", "C", "C", "C", "C", "C", "C", "Si", "Si", "Si", "Si", "Si", "Si", "Si", "Si", "Si", "C", "C", "C", "C", "C", "C", "C", "C", "C", "Si", "Si", "Si", "Si", "Si", "Si", "Si", "Si", "Si", "C", "C", "C", "C", "C", "C", "C", "C", "C", "Si", "Si", "Si", "Si", "Si", "Si", "Si", "Si", "Si", "C", "C", "C", "C", "C", "C", "C", "C", "C", "Si", "Si", "Si", "Si", "Si", "Si", "Si", "Si", "Si", "C", "C", "C", "C", "C", "C", "C", "C", "C", "Si", "Si", "Si", "Si", "Si", "Si", "Si", "Si", "Si", "C", "C", "C", "C", "C", "C", "C", "C", "C", "Si", "Si", "Si", "Si", "Si", "Si", "Si", "Si", "Si", "B", "Nb", "Nb", "Nb", "B", "Nb", "Nb", "B", "B", "Nb", "B", "Nb", "Nb", "Nb", "Nb", "B", "B", "B", "B", "B", "B", "B", "B", "Nb", "Nb", "Nb", "Nb", "Nb", "Nb", "Nb", "Nb", "Nb", "Nb", "B", "B", "B", "B", "B", "Nb", "Nb", "Nb", "Nb", "Nb", "B", "B", "B", "B", "B"], "cartesian_positions_angstrom": [[3.324, 4.985, -15.801], [7.046, 1.775, -15.78], [4.257, 0.169, -15.783], [9.778, 3.38, -15.749], [6.123, 6.584, -15.745], [5.642, 4.23, -15.805], [2.833, 2.618, -15.798], [11.166, 7.387, -15.772], [9.339, 0.995, -15.74], [8.414, 5.776, -15.749], [4.688, 2.665, -14.329], [5.16, 5.041, -14.247], [6.044, 0.248, -14.234], [2.325, 3.445, -14.192], [12.963, 7.472, -14.162], [10.207, 5.865, -14.146], [1.914, 1.088, -14.144], [7.43, 4.289, -14.134], [8.832, 1.844, -14.152], [7.939, 6.687, -14.133], [3.323, 5.003, -12.834], [11.117, 7.494, -12.666], [5.497, 4.212, -12.693], [2.952, 2.678, -12.678], [9.352, 0.897, -12.584], [6.12, 6.585, -12.648], [6.991, 1.81, -12.74], [8.471, 5.786, -12.599], [4.262, 0.259, -12.636], [9.713, 3.321, -12.494], [4.49, 3.005, -12.148], [9.28, 0.098, -10.511], [9.161, 5.425, -10.499], [10.805, 7.936, -10.495], [7.711, 2.709, -10.408], [7.561, 7.898, -10.396], [1.671, 2.641, -10.338], [6.13, 5.327, -10.372], [4.624, 2.698, -10.327], [12.26, 5.307, -10.323], [7.696, 0.894, -9.836], [4.6, 0.854, -9.89], [9.282, 3.598, -9.886], [4.59, 6.27, -9.795], [10.715, 6.222, -9.768], [1.541, 0.908, -9.699], [6.166, 3.565, -9.733], [7.664, 6.18, -9.668], [3.119, 3.542, -9.632], [7.686, 0.887, -7.916], [9.252, 3.566, -7.915], [4.603, 0.863, -7.913], [4.611, 6.242, -7.889], [10.742, 6.223, -7.884], [1.541, 0.891, -7.845], [6.16, 3.562, -7.858], [7.683, 6.203, -7.825], [3.091, 3.55, -7.803], [12.29, 7.112, -7.268], [9.218, 1.791, -7.277], [6.142, 1.767, -7.285], [9.22, 7.106, -7.235], [3.089, 1.762, -7.229], [7.71, 4.422, -7.241], [10.765, 4.449, -7.245], [6.145, 7.108, -7.228], [4.629, 4.464, -7.234], [6.148, 1.77, -5.37], [7.697, 4.431, -5.349], [9.226, 7.109, -5.347], [9.222, 1.783, -5.365], [10.762, 4.443, -5.35], [12.3, 7.107, -5.364], [3.083, 1.768, -5.344], [4.621, 4.451, -5.347], [6.146, 7.104, -5.345], [7.687, 0.891, -4.731], [9.23, 3.551, -4.718], [10.764, 6.218, -4.722], [1.533, 0.892, -4.723], [3.079, 3.554, -4.725], [4.608, 6.222, -4.716], [4.618, 0.889, -4.714], [6.153, 3.548, -4.726], [7.688, 6.213, -4.721], [7.69, 0.888, -2.832], [9.227, 3.552, -2.832], [10.765, 6.215, -2.832], [1.538, 0.888, -2.832], [3.076, 3.552, -2.832], [4.614, 6.215, -2.832], [4.614, 0.888, -2.832], [6.152, 3.552, -2.832], [7.69, 6.215, -2.832], [0.0, 0.0, -2.209], [1.538, 2.664, -2.209], [3.076, 5.327, -2.209], [3.076, 0.0, -2.209], [4.614, 2.664, -2.209], [6.152, 5.327, -2.209], [6.152, 0.0, -2.209], [7.69, 2.664, -2.209], [9.227, 5.327, -2.209], [0.0, 0.0, -0.315], [1.538, 2.664, -0.315], [3.076, 5.327, -0.315], [3.076, 0.0, -0.315], [4.614, 2.664, -0.315], [6.152, 5.327, -0.315], [6.152, 0.0, -0.315], [7.69, 2.664, -0.315], [9.227, 5.327, -0.315], [7.69, 0.888, 0.315], [9.227, 3.552, 0.315], [10.765, 6.215, 0.315], [1.538, 0.888, 0.315], [3.076, 3.552, 0.315], [4.614, 6.215, 0.315], [4.614, 0.888, 0.315], [6.152, 3.552, 0.315], [7.69, 6.215, 0.315], [7.69, 0.888, 2.203], [9.227, 3.552, 2.203], [10.765, 6.215, 2.203], [1.538, 0.888, 2.203], [3.076, 3.552, 2.203], [4.614, 6.215, 2.203], [4.614, 0.888, 2.203], [6.152, 3.552, 2.203], [7.69, 6.215, 2.203], [6.152, 1.776, 2.826], [7.69, 4.44, 2.826], [9.227, 7.103, 2.826], [9.227, 1.776, 2.826], [10.765, 4.44, 2.826], [12.303, 7.103, 2.826], [3.076, 1.776, 2.826], [4.614, 4.44, 2.826], [6.152, 7.103, 2.826], [6.143, 1.78, 4.723], [7.69, 4.454, 4.723], [9.234, 7.105, 4.724], [9.228, 1.775, 4.724], [10.765, 4.437, 4.72], [12.31, 7.105, 4.714], [3.062, 1.766, 4.722], [4.611, 4.432, 4.712], [6.156, 7.1, 4.734], [7.687, 0.893, 5.335], [9.219, 3.556, 5.348], [10.783, 6.214, 5.348], [1.53, 0.879, 5.384], [3.071, 3.541, 5.345], [4.609, 6.2, 5.338], [4.594, 0.884, 5.35], [6.156, 3.563, 5.338], [7.708, 6.232, 5.38], [9.212, 3.56, 7.232], [7.68, 0.896, 7.215], [3.073, 3.522, 7.23], [6.164, 3.586, 7.221], [4.622, 6.19, 7.221], [10.802, 6.214, 7.236], [4.581, 0.895, 7.243], [7.722, 6.253, 7.299], [1.503, 0.866, 7.302], [4.638, 2.679, 7.804], [6.135, 0.011, 7.802], [7.673, 2.677, 7.856], [9.279, 5.337, 7.864], [10.728, 2.659, 7.852], [13.778, 7.948, 7.848], [6.19, 5.359, 7.84], [3.106, 5.269, 7.886], [3.052, 0.035, 8.001], [6.137, 0.425, 9.624], [4.908, 2.485, 9.652], [9.704, 5.191, 9.706], [7.394, 2.515, 9.747], [10.657, 2.915, 9.711], [6.106, 5.734, 9.7], [4.544, 7.532, 9.718], [12.097, 5.069, 9.788], [2.748, -0.001, 10.034], [8.797, 3.598, 10.863], [9.421, 1.337, 11.494], [11.369, 6.98, 11.49], [3.187, 2.489, 11.528], [4.526, 0.107, 11.532], [8.207, 5.857, 11.538], [5.77, 4.064, 11.576], [3.514, 4.895, 11.714], [9.532, 7.154, 13.071], [5.492, 1.528, 13.088], [7.771, 0.726, 13.129], [4.546, 6.392, 13.11], [10.907, 4.737, 13.126], [2.656, 0.044, 13.119], [8.175, 3.192, 13.151], [4.009, 4.014, 13.167], [1.334, 2.348, 13.213], [6.757, 5.55, 13.228], [4.464, 0.044, 14.673], [7.256, 1.605, 14.692], [3.523, 4.856, 14.691], [10.006, 3.205, 14.709], [6.306, 6.454, 14.705], [11.375, 7.223, 14.669], [8.595, 5.652, 14.691], [9.54, 0.841, 14.693], [3.096, 2.437, 14.701], [5.825, 4.043, 14.717], [7.289, 7.952, 16.272], [5.442, 1.537, 16.259], [8.206, 3.143, 16.272], [10.959, 4.752, 16.265], [4.5, 6.354, 16.267], [10.504, 2.368, 16.288], [4.014, 3.992, 16.275], [6.803, 5.584, 16.281], [9.578, 7.165, 16.263], [7.737, 0.756, 16.278], [8.618, 5.64, 17.847], [11.376, 7.234, 17.853], [9.543, 0.844, 17.858], [3.072, 2.442, 17.853], [5.833, 4.045, 17.832], [10.022, 3.217, 17.853], [3.53, 4.815, 17.838], [6.321, 6.422, 17.836], [4.476, 0.014, 17.848], [7.246, 1.609, 17.847]]}}, {"contact_face": "(110)", "contact_strains_percent": [5.8, -5.8], "area_angstrom2": 73.7, "formula": "C72B40Nb49Si81", "electron_barrier_eV": 1.66, "hole_barrier_eV": 1.47, "interface_energy_J_per_m2": 2.83, "rough_electron_barrier_at_the_opposite_face_eV": 1.39, "k_mesh": [6, 2, 1], "largest_force_eV_per_angstrom": 0.057, "relaxation_settled": true, "thickest_mixed_layer_angstrom": 0.3, "contact_atoms": 89, "contact_atoms_over_3.6_angstrom_from_the_semiconductors": 65, "structure_from_the_learned_potential": {"lattice_angstrom": [[4.614, 2.664, 0.0], [-9.227, 10.655, 0.0], [-1.53, 2.793, 36.831]], "species": ["Nb", "Nb", "Nb", "Nb", "Nb", "B", "B", "B", "B", "B", "B", "B", "B", "B", "B", "Nb", "Nb", "Nb", "Nb", "Nb", "Si", "Nb", "Nb", "Nb", "Nb", "Si", "Si", "Si", "Si", "Si", "Si", "Si", "Si", "Si", "C", "C", "C", "C", "C", "C", "C", "C", "C", "Si", "Si", "Si", "Si", "Si", "Si", "Si", "Si", "Si", "C", "C", "C", "C", "C", "C", "C", "C", "C", "Si", "Si", "Si", "Si", "Si", "Si", "Si", "Si", "Si", "C", "C", "C", "C", "C", "C", "C", "C", "C", "Si", "Si", "Si", "Si", "Si", "Si", "Si", "Si", "Si", "C", "C", "C", "C", "C", "C", "C", "C", "C", "Si", "Si", "Si", "Si", "Si", "Si", "Si", "Si", "Si", "C", "C", "C", "C", "C", "C", "C", "C", "C", "Si", "Si", "Si", "Si", "Si", "Si", "Si", "Si", "Si", "C", "C", "C", "C", "C", "C", "C", "C", "C", "Si", "Si", "Si", "Si", "Si", "Si", "Si", "Si", "Si", "C", "C", "C", "C", "C", "C", "C", "C", "C", "Si", "Si", "Si", "Si", "Si", "Si", "Si", "Si", "Si", "C", "C", "C", "C", "C", "C", "C", "C", "C", "Si", "Si", "Si", "Si", "Si", "Si", "Si", "Si", "Nb", "Nb", "Nb", "Nb", "Nb", "Nb", "Nb", "Nb", "Nb", "Nb", "B", "B", "B", "B", "B", "B", "B", "B", "B", "B", "Nb", "Nb", "Nb", "Nb", "Nb", "Nb", "Nb", "Nb", "Nb", "Nb", "B", "B", "B", "B", "B", "B", "B", "B", "B", "B", "Nb", "Nb", "Nb", "Nb", "Nb", "Nb", "Nb", "Nb", "Nb", "Nb", "B", "B", "B", "B", "B", "B", "B", "B", "B", "B", "Nb", "Nb", "Nb", "Nb", "Nb"], "cartesian_positions_angstrom": [[-4.16, 6.497, -15.464], [-6.906, 8.091, -15.416], [-1.413, 4.893, -15.438], [1.369, 3.325, -15.384], [-5.074, 12.359, -15.348], [-3.221, 8.58, -14.562], [0.434, 1.229, -14.475], [-0.485, 6.972, -14.547], [2.231, 5.444, -14.522], [-5.971, 10.16, -14.457], [-2.233, 6.855, -14.227], [-4.958, 8.444, -14.167], [3.299, 3.624, -14.096], [-7.669, 9.958, -14.084], [0.474, 5.296, -14.156], [-1.312, 8.869, -13.327], [-3.204, 4.679, -13.305], [-4.016, 10.473, -13.263], [-0.51, 3.007, -13.163], [-6.892, 12.062, -13.114], [-4.554, 13.289, -12.733], [-3.616, 7.542, -12.509], [1.768, 4.369, -12.484], [-1.0, 6.004, -12.417], [-6.307, 9.044, -12.35], [-1.52, 7.992, -10.492], [-3.204, 10.63, -10.488], [-3.044, 5.305, -10.5], [-6.214, 10.781, -10.432], [1.54, 2.631, -10.396], [-1.472, 2.709, -10.381], [4.598, 2.675, -10.328], [-4.725, 8.019, -10.3], [0.169, 5.252, -10.282], [-1.464, 6.189, -9.861], [3.072, 3.564, -9.761], [-6.266, 8.931, -9.836], [-3.107, 8.859, -9.821], [-4.606, 6.215, -9.812], [-4.664, 11.559, -9.742], [1.495, 0.898, -9.707], [-2.996, 3.585, -9.696], [0.049, 3.513, -9.663], [-1.504, 6.21, -7.927], [-3.079, 8.869, -7.914], [-6.194, 8.898, -7.917], [-4.604, 6.211, -7.907], [3.07, 3.56, -7.858], [-4.635, 11.546, -7.863], [1.519, 0.896, -7.83], [-3.043, 3.57, -7.834], [0.017, 3.541, -7.805], [-6.156, 7.111, -7.304], [-3.056, 7.094, -7.298], [-4.629, 9.755, -7.288], [0.007, 7.111, -7.266], [3.063, 1.781, -7.236], [-7.708, 9.766, -7.247], [1.55, 4.451, -7.223], [-0.011, 1.769, -7.21], [-1.515, 4.46, -7.233], [-0.004, 1.773, -5.329], [-7.692, 9.763, -5.349], [-6.154, 12.432, -5.343], [-6.153, 7.107, -5.38], [-4.618, 9.76, -5.371], [-0.001, 7.11, -5.361], [-3.069, 7.103, -5.378], [1.544, 4.445, -5.336], [-1.531, 4.454, -5.343], [1.537, 0.884, -4.716], [-6.152, 8.876, -4.73], [-4.616, 11.536, -4.727], [-4.612, 6.223, -4.739], [-3.075, 8.879, -4.742], [-3.074, 3.561, -4.721], [-1.536, 6.225, -4.722], [3.074, 3.55, -4.707], [0.002, 3.555, -4.714], [1.538, 0.888, -2.832], [-6.152, 8.879, -2.832], [-4.614, 11.543, -2.832], [-4.614, 6.215, -2.832], [-3.076, 8.879, -2.832], [-3.076, 3.552, -2.832], [-1.538, 6.215, -2.832], [3.076, 3.552, -2.832], [0.0, 3.552, -2.832], [-6.152, 10.655, -2.209], [-4.614, 7.991, -2.209], [-3.076, 10.655, -2.209], [-3.076, 5.327, -2.209], [-1.538, 7.991, -2.209], [-1.538, 2.664, -2.209], [0.0, 5.327, -2.209], [0.0, 0.0, -2.209], [1.538, 2.664, -2.209], [-6.152, 10.655, -0.315], [-4.614, 7.991, -0.315], [-3.076, 10.655, -0.315], [-3.076, 5.327, -0.315], [-1.538, 7.991, -0.315], [-1.538, 2.664, -0.315], [0.0, 5.327, -0.315], [0.0, 0.0, -0.315], [1.538, 2.664, -0.315], [1.538, 0.888, 0.315], [-6.152, 8.879, 0.315], [-4.614, 11.543, 0.315], [-4.614, 6.215, 0.315], [-3.076, 8.879, 0.315], [-3.076, 3.552, 0.315], [-1.538, 6.215, 0.315], [3.076, 3.552, 0.315], [0.0, 3.552, 0.315], [1.538, 0.888, 2.203], [-6.152, 8.879, 2.203], [-4.614, 11.543, 2.203], [-4.614, 6.215, 2.203], [-3.076, 8.879, 2.203], [-3.076, 3.552, 2.203], [-1.538, 6.215, 2.203], [3.076, 3.552, 2.203], [0.0, 3.552, 2.203], [0.0, 1.776, 2.826], [-7.69, 9.767, 2.826], [-6.152, 12.431, 2.826], [-6.152, 7.103, 2.826], [-4.614, 9.767, 2.826], [0.0, 7.103, 2.826], [-3.076, 7.103, 2.826], [1.538, 4.44, 2.826], [-1.538, 4.44, 2.826], [0.016, 1.79, 4.701], [-7.68, 9.749, 4.729], [-6.125, 12.435, 4.705], [-6.178, 7.103, 4.749], [-4.634, 9.747, 4.751], [0.001, 7.108, 4.728], [-3.096, 7.104, 4.719], [1.55, 4.442, 4.715], [-1.535, 4.444, 4.712], [1.562, 0.892, 5.286], [-6.173, 8.867, 5.444], [-4.608, 11.529, 5.364], [-4.635, 6.22, 5.354], [-3.102, 8.861, 5.383], [-3.055, 3.543, 5.362], [-1.548, 6.218, 5.332], [3.102, 3.566, 5.331], [0.002, 3.566, 5.348], [-7.644, 11.563, 7.13], [-1.566, 6.232, 7.205], [3.137, 3.569, 7.21], [0.019, 3.581, 7.236], [-4.67, 6.254, 7.253], [-4.6, 11.519, 7.26], [-3.039, 3.547, 7.256], [-3.155, 8.81, 7.297], [-6.168, 8.834, 7.432], [1.585, 2.692, 7.726], [-9.149, 10.662, 7.756], [-3.11, 5.33, 7.778], [-0.007, 5.377, 7.807], [-1.571, 7.974, 7.861], [-6.16, 10.702, 7.893], [-3.146, 10.564, 7.967], [-1.469, 2.652, 7.946], [-4.65, 7.951, 8.027], [-8.803, 10.896, 9.568], [1.503, 2.519, 9.577], [-3.499, 5.389, 9.588], [-0.107, 5.786, 9.625], [-1.419, 7.986, 9.766], [-6.354, 11.05, 9.773], [-3.517, 9.974, 9.819], [-0.998, 2.381, 9.846], [-4.703, 7.546, 10.787], [0.695, 4.2, 11.39], [-7.576, 9.254, 11.354], [3.389, 2.691, 11.385], [-1.941, 5.925, 11.438], [-5.231, 10.422, 12.02], [-2.477, 8.858, 12.031], [0.329, 7.252, 12.044], [1.128, 1.348, 12.288], [-1.634, 2.927, 12.306], [-6.182, 8.206, 12.939], [-3.5, 6.726, 12.936], [-4.423, 12.456, 13.083], [2.035, 3.394, 13.149], [-0.692, 4.941, 13.146], [-5.199, 6.537, 13.281], [-3.345, 10.736, 13.38], [-6.162, 12.29, 13.467], [-2.432, 4.821, 13.485], [0.29, 3.253, 13.51], [-4.285, 8.574, 14.258], [-1.539, 6.96, 14.301], [-7.073, 10.134, 14.318], [-0.635, 1.074, 14.375], [1.211, 5.351, 14.385], [-1.133, 3.984, 15.298], [1.636, 2.384, 15.292], [-3.89, 5.605, 15.184], [-2.019, 9.857, 15.167], [-4.802, 11.436, 15.223], [2.547, 4.45, 16.198], [-8.512, 10.833, 16.158], [-0.222, 6.069, 16.16], [-2.976, 7.659, 16.104], [-5.736, 9.243, 16.106], [3.57, 2.729, 16.549], [-7.494, 9.13, 16.493], [0.798, 4.335, 16.567], [-1.974, 5.953, 16.508], [-4.728, 7.55, 16.462], [-6.589, 11.194, 17.42], [-3.814, 9.598, 17.385], [-0.14, 2.141, 17.466], [-2.913, 3.745, 17.459], [-1.054, 8.008, 17.4], [-0.646, 5.046, 18.35], [2.126, 3.447, 18.367], [-3.408, 6.639, 18.296], [-6.167, 8.236, 18.279], [-4.323, 12.499, 18.318], [-1.575, 2.849, 19.278], [1.199, 1.252, 19.242], [0.263, 7.109, 19.239], [-2.499, 8.698, 19.197], [-5.257, 10.301, 19.194], [-0.554, 1.133, 19.629], [-7.011, 10.19, 19.575], [1.281, 5.388, 19.646], [-1.491, 6.992, 19.594], [-4.25, 8.589, 19.556], [-6.1, 12.254, 20.506], [-3.334, 10.651, 20.467], [0.344, 3.192, 20.587], [-2.434, 4.793, 20.554], [-5.199, 6.396, 20.485]]}, "structure_relaxed_in_r2scan": {"lattice_angstrom": [[4.614, 2.664, 0.0], [-9.227, 10.655, 0.0], [-1.485, 2.809, 36.885]], "species": ["Nb", "Nb", "Nb", "Nb", "Nb", "B", "B", "B", "B", "B", "B", "B", "B", "B", "B", "Nb", "Nb", "Nb", "Nb", "Nb", "Si", "Nb", "Nb", "Nb", "Nb", "Si", "Si", "Si", "Si", "Si", "Si", "Si", "Si", "Si", "C", "C", "C", "C", "C", "C", "C", "C", "C", "Si", "Si", "Si", "Si", "Si", "Si", "Si", "Si", "Si", "C", "C", "C", "C", "C", "C", "C", "C", "C", "Si", "Si", "Si", "Si", "Si", "Si", "Si", "Si", "Si", "C", "C", "C", "C", "C", "C", "C", "C", "C", "Si", "Si", "Si", "Si", "Si", "Si", "Si", "Si", "Si", "C", "C", "C", "C", "C", "C", "C", "C", "C", "Si", "Si", "Si", "Si", "Si", "Si", "Si", "Si", "Si", "C", "C", "C", "C", "C", "C", "C", "C", "C", "Si", "Si", "Si", "Si", "Si", "Si", "Si", "Si", "Si", "C", "C", "C", "C", "C", "C", "C", "C", "C", "Si", "Si", "Si", "Si", "Si", "Si", "Si", "Si", "Si", "C", "C", "C", "C", "C", "C", "C", "C", "C", "Si", "Si", "Si", "Si", "Si", "Si", "Si", "Si", "Si", "C", "C", "C", "C", "C", "C", "C", "C", "C", "Si", "Si", "Si", "Si", "Si", "Si", "Si", "Si", "Nb", "Nb", "Nb", "Nb", "Nb", "Nb", "Nb", "Nb", "Nb", "Nb", "B", "B", "B", "B", "B", "B", "B", "B", "B", "B", "Nb", "Nb", "Nb", "Nb", "Nb", "Nb", "Nb", "Nb", "Nb", "Nb", "B", "B", "B", "B", "B", "B", "B", "B", "B", "B", "Nb", "Nb", "Nb", "Nb", "Nb", "Nb", "Nb", "Nb", "Nb", "Nb", "B", "B", "B", "B", "B", "B", "B", "B", "B", "B", "Nb", "Nb", "Nb", "Nb", "Nb"], "cartesian_positions_angstrom": [[-4.197, 6.482, -15.517], [-6.938, 8.082, -15.464], [-1.441, 4.892, -15.5], [1.346, 3.317, -15.439], [-5.106, 12.327, -15.39], [-3.27, 8.551, -14.615], [0.41, 1.176, -14.48], [-0.525, 6.943, -14.585], [2.164, 5.511, -14.588], [-5.997, 10.144, -14.496], [-2.269, 6.826, -14.284], [-4.995, 8.407, -14.203], [3.316, 3.487, -14.081], [-7.693, 9.938, -14.145], [0.431, 5.305, -14.202], [-1.355, 8.831, -13.369], [-3.234, 4.693, -13.329], [-4.02, 10.434, -13.298], [-0.592, 3.005, -13.2], [-6.909, 12.043, -13.141], [-4.523, 13.171, -12.699], [-3.671, 7.498, -12.568], [1.736, 4.364, -12.584], [-1.053, 5.998, -12.44], [-6.325, 9.032, -12.364], [-1.522, 8.009, -10.499], [-3.227, 10.626, -10.482], [-3.053, 5.286, -10.504], [-6.199, 10.804, -10.445], [1.561, 2.667, -10.403], [-1.479, 2.685, -10.397], [4.617, 2.695, -10.299], [-4.708, 8.024, -10.324], [0.187, 5.233, -10.334], [-1.458, 6.19, -9.888], [3.094, 3.565, -9.711], [-6.254, 8.936, -9.864], [-3.097, 8.872, -9.794], [-4.605, 6.216, -9.803], [-4.654, 11.573, -9.726], [1.516, 0.922, -9.7], [-2.999, 3.575, -9.698], [0.045, 3.515, -9.664], [-1.496, 6.206, -7.933], [-3.071, 8.874, -7.899], [-6.186, 8.904, -7.92], [-4.596, 6.213, -7.903], [3.083, 3.56, -7.832], [-4.631, 11.553, -7.856], [1.531, 0.908, -7.829], [-3.04, 3.565, -7.841], [0.021, 3.54, -7.812], [-6.146, 7.118, -7.299], [-3.048, 7.095, -7.296], [-4.624, 9.76, -7.283], [0.012, 7.11, -7.266], [3.072, 1.781, -7.214], [-7.698, 9.772, -7.245], [1.552, 4.451, -7.214], [0.001, 1.775, -7.192], [-1.512, 4.459, -7.233], [0.002, 1.775, -5.322], [-7.688, 9.766, -5.35], [-6.151, 12.432, -5.334], [-6.148, 7.111, -5.378], [-4.617, 9.762, -5.369], [0.002, 7.109, -5.362], [-3.063, 7.101, -5.377], [1.545, 4.446, -5.333], [-1.529, 4.454, -5.344], [1.541, 0.884, -4.71], [-6.15, 8.878, -4.728], [-4.611, 11.537, -4.724], [-4.609, 6.223, -4.74], [-3.072, 8.88, -4.744], [-3.072, 3.562, -4.721], [-1.533, 6.225, -4.722], [3.077, 3.552, -4.704], [0.003, 3.557, -4.71], [1.538, 0.888, -2.832], [-6.152, 8.879, -2.832], [-4.614, 11.543, -2.832], [-4.614, 6.215, -2.832], [-3.076, 8.879, -2.832], [-3.076, 3.552, -2.832], [-1.538, 6.215, -2.832], [3.076, 3.552, -2.832], [0.0, 3.552, -2.832], [-6.152, 10.655, -2.209], [-4.614, 7.991, -2.209], [-3.076, 10.655, -2.209], [-3.076, 5.327, -2.209], [-1.538, 7.991, -2.209], [-1.538, 2.664, -2.209], [0.0, 5.327, -2.209], [0.0, 0.0, -2.209], [1.538, 2.664, -2.209], [-6.152, 10.655, -0.315], [-4.614, 7.991, -0.315], [-3.076, 10.655, -0.315], [-3.076, 5.327, -0.315], [-1.538, 7.991, -0.315], [-1.538, 2.664, -0.315], [0.0, 5.327, -0.315], [0.0, 0.0, -0.315], [1.538, 2.664, -0.315], [1.538, 0.888, 0.315], [-6.152, 8.879, 0.315], [-4.614, 11.543, 0.315], [-4.614, 6.215, 0.315], [-3.076, 8.879, 0.315], [-3.076, 3.552, 0.315], [-1.538, 6.215, 0.315], [3.076, 3.552, 0.315], [0.0, 3.552, 0.315], [1.538, 0.888, 2.203], [-6.152, 8.879, 2.203], [-4.614, 11.543, 2.203], [-4.614, 6.215, 2.203], [-3.076, 8.879, 2.203], [-3.076, 3.552, 2.203], [-1.538, 6.215, 2.203], [3.076, 3.552, 2.203], [0.0, 3.552, 2.203], [0.0, 1.776, 2.826], [-7.69, 9.767, 2.826], [-6.152, 12.431, 2.826], [-6.152, 7.103, 2.826], [-4.614, 9.767, 2.826], [0.0, 7.103, 2.826], [-3.076, 7.103, 2.826], [1.538, 4.44, 2.826], [-1.538, 4.44, 2.826], [0.013, 1.787, 4.702], [-7.681, 9.748, 4.73], [-6.126, 12.432, 4.706], [-6.175, 7.102, 4.745], [-4.632, 9.746, 4.75], [-0.001, 7.102, 4.727], [-3.096, 7.101, 4.715], [1.549, 4.441, 4.715], [-1.537, 4.44, 4.712], [1.561, 0.89, 5.284], [-6.172, 8.865, 5.442], [-4.607, 11.526, 5.363], [-4.636, 6.215, 5.345], [-3.095, 8.858, 5.377], [-3.057, 3.541, 5.36], [-1.553, 6.217, 5.326], [3.099, 3.563, 5.327], [0.001, 3.563, 5.344], [-7.647, 11.559, 7.128], [-1.573, 6.228, 7.196], [3.13, 3.568, 7.206], [0.012, 3.574, 7.233], [-4.666, 6.237, 7.237], [-4.603, 11.513, 7.26], [-3.046, 3.538, 7.259], [-3.14, 8.815, 7.288], [-6.169, 8.841, 7.43], [1.579, 2.687, 7.728], [-9.155, 10.66, 7.746], [-3.116, 5.323, 7.775], [-0.022, 5.374, 7.802], [-1.564, 7.969, 7.865], [-6.165, 10.706, 7.904], [-3.145, 10.556, 7.974], [-1.473, 2.646, 7.949], [-4.636, 7.941, 7.994], [-8.841, 10.869, 9.562], [1.521, 2.547, 9.576], [-3.449, 5.427, 9.59], [-0.165, 5.715, 9.628], [-1.408, 7.949, 9.772], [-6.398, 11.067, 9.781], [-3.486, 10.002, 9.824], [-0.998, 2.398, 9.866], [-4.696, 7.542, 10.825], [0.704, 4.21, 11.4], [-7.626, 9.28, 11.382], [3.374, 2.711, 11.399], [-1.938, 5.93, 11.455], [-5.265, 10.449, 12.038], [-2.471, 8.87, 12.016], [0.339, 7.263, 11.998], [1.123, 1.358, 12.282], [-1.629, 2.916, 12.349], [-6.192, 8.239, 12.942], [-3.506, 6.791, 12.918], [-4.442, 12.493, 13.102], [2.035, 3.412, 13.176], [-0.694, 4.96, 13.158], [-5.195, 6.559, 13.282], [-3.337, 10.732, 13.395], [-6.163, 12.309, 13.484], [-2.42, 4.806, 13.496], [0.304, 3.261, 13.523], [-4.293, 8.588, 14.263], [-1.542, 6.983, 14.308], [-7.084, 10.156, 14.339], [-0.637, 1.085, 14.406], [1.205, 5.362, 14.405], [-1.128, 4.01, 15.311], [1.642, 2.402, 15.301], [-3.881, 5.629, 15.179], [-2.015, 9.878, 15.17], [-4.799, 11.451, 15.23], [2.539, 4.475, 16.209], [-8.521, 10.853, 16.173], [-0.229, 6.098, 16.169], [-2.981, 7.688, 16.101], [-5.74, 9.267, 16.117], [3.584, 2.719, 16.562], [-7.482, 9.122, 16.504], [0.812, 4.326, 16.578], [-1.964, 5.95, 16.516], [-4.715, 7.556, 16.472], [-6.59, 11.194, 17.437], [-3.814, 9.601, 17.398], [-0.14, 2.141, 17.484], [-2.912, 3.746, 17.484], [-1.054, 8.016, 17.409], [-0.64, 5.057, 18.359], [2.135, 3.458, 18.374], [-3.398, 6.654, 18.297], [-6.158, 8.247, 18.288], [-4.311, 12.512, 18.329], [-1.573, 2.856, 19.297], [1.2, 1.264, 19.253], [0.255, 7.144, 19.245], [-2.506, 8.718, 19.2], [-5.259, 10.314, 19.208], [-0.533, 1.123, 19.641], [-6.993, 10.183, 19.588], [1.305, 5.366, 19.664], [-1.478, 6.993, 19.604], [-4.239, 8.581, 19.57], [-6.094, 12.244, 20.52], [-3.329, 10.639, 20.483], [0.358, 3.183, 20.603], [-2.433, 4.775, 20.601], [-5.197, 6.392, 20.49]]}}], "notes_on_the_results": {"notes": ["the search could add or remove atoms at the chemical potentials given, as if from a reservoir, and the interface energy includes what that gained; had the two crystals been their only source, with pure elements left over, the same cells would give 3.78 J/m², or less if those elements reacted in turn"]}, "run_times": ["structure search with the learned potential PET-MAD, 4 runs (185 to 242 atoms): 685 to 1,348 s each on 16 vCPUs (AMD EPYC, Intel Xeon).", "r²SCAN relaxation in our DFT code, 3 runs (224 to 242 atoms): 243 to 400 s each on 16 vCPUs (AMD EPYC).", "r²SCAN single point in our DFT code (224 atoms): 757 s on 16 vCPUs (AMD EPYC).", "r²SCAN single point in our DFT code, 2 runs (232 to 242 atoms): 160 to 208 s each on 16 vCPUs (AMD EPYC, Intel Xeon)."]}